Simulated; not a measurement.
{"formula": "Cs6Cr2O7", "space_group": "P2_1/c", "property": "surface energy and band edges", "of": {"face": "(0 0 1)", "terminations": ["O, with Cs at 0.49 Å beneath it as cut", "Cs, with O at 0.19 Å, Cs at 0.35 Å and Cr at 0.77 Å beneath it as cut"]}, "method": {"name": "r²SCAN+U (U = 1 eV on Cr) on a slab", "program": "dft"}, "notes": ["The cut breaks 16.9 Cs–O (2.98 to 3.29 Å) and 1.4 Cr–O (1.85 Å) bonds per nm², for the two new faces together.", "The slab's two sides differ, so its energy and stress are their means, and any pair of numbers is in the order of the terminations.", "The slab is bare and stoichiometric. A learned potential (PET-OMat) chose its cut and starting positions, from which r²SCAN+U relaxed it, with its middle held.", "The remaining notes are on the crystal's structure and ground state.", "In our tests on oxides, the gap in r²SCAN with a U missed measured ones by 0.5 eV on average, and was about as often too wide as too narrow.", "r²SCAN+U can choose the wrong magnetic order, or give one to a crystal that really has none."], "caution": "Some of these results are doubtful; see the notes after them.", "structure": {"cell": {"a": 7.238, "b": 9.807, "c": 12.167, "beta": 125.62}, "sites": [["Cs", "4e", 0.0993, 0.215, 0.2204], ["Cs", "4e", 0.2967, 0.5263, 0.0494], ["Cs", "4e", 0.4595, 0.145, 0.0846], ["Cr", "4e", 0.1719, 0.6331, 0.6274], ["O", "2a", 0, 0, 0], ["O", "4e", 0.0012, 0.7189, 0.0687], ["O", "4e", 0.2313, 0.5828, 0.7835], ["O", "4e", 0.4228, 0.6598, 0.6386]], "relaxed_in": "r²SCAN+U (U = 1 eV on Cr)", "starting_structure": "a calculated one from the Materials Project", "slab": {"atoms": 90, "thickness_A": 29.7, "surface_cell": {"a": 7.24, "b": 9.81, "gamma": 90.0}}}, "values": {"mean_surface_energy_J_per_m2": null, "ionisation_energy_eV": null, "electron_affinity_eV": null}, "ground_state": {"method": "r²SCAN+U", "program": "dft", "energy_above_hull_meV_per_atom": 0, "magnetic_order": "antiferromagnetic"}, "notes_on_the_results": {"notes": ["More than 3.5 Å below the face, neighbouring atoms move 0.6 Å against each other as the slab relaxes, so it may no longer be a piece of this crystal. So its figures are unreliable, and none is given as a value.", "In the slab's middle, the orbitals that have a U started from the crystal's own filling. Near its faces they went on from a thinner slab's, which had started from that too. The free atoms were slightly shaken. Some or all of the outer Cr ions ended in another filling than the crystal's. The outer ions' other fillings weren't searched, and one may lie lower."], "on_the_method": {"known_error": "None applies, since it gives no value."}}, "run_times": {"this_property": ["The learned potential PET-OMat, first guess at the structure, which DFT may not use (30 atoms): 12 s on 4 vCPUs (AMD EPYC).", "The learned potential PET-OMat, screening and relaxations of candidate slabs, 4 runs: from 76 s (at most 96 atoms, 1 face) to 8.3 min (at most 96 atoms, 12 faces) on 16 vCPUs (Intel Xeon), summing to 18 min.", "r²SCAN+U relaxation in a fixed cell, 14 runs (spin-polarised): from 1.7 min (30 atoms, 3×3×3 k-mesh, 5 steps) to 21 min (90 atoms, 12 k-points, cell with vacuum, 10 steps) on 16 vCPUs, summing to 81 min.", "r²SCAN+U single point, 16 runs (spin-polarised): from 19 s (30 atoms, 3×3×3 k-mesh) to 5.6 min (90 atoms, 12 k-points, cell with vacuum) on 16 vCPUs, summing to 34 min.", "r²SCAN+U single point with band energies, 5 runs (spin-polarised): from 20 s (30 atoms, 12 k-points, bands at 1 k-point) to 11 min (90 atoms, 9 k-points, bands at 14 k-points, cell with vacuum) on 16 vCPUs, summing to 34 min.", "HSE06 single point with band energies (30 atoms, 12 k-points, bands at 2 k-points, spin-polarised): 37 s on 32 vCPUs (AMD EPYC).", "HSE06 single point (60 atoms, 4 k-points, spin-polarised, cell with vacuum): 2.0 h on 32 vCPUs (Intel Xeon).", "Together these used 110 vCPU-hours.", "These runs were for 4 cuts of its faces together."]}}